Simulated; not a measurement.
{"formula": "CeNi9Si4", "space_group": "I4/mcm", "property": "relaxed structure and formation energy", "method": {"name": "r²SCAN", "program": "dft", "known_error": "On alloys and other crystals with few anions or none in our tests, it missed measured formation enthalpies by 0.05 eV per atom and volumes by 1.5% on average. Its competing phases and elements may have used any of our builds. Put on one zero, their energies agreed within 0.13 meV per atom in nine of ten, but about one magnetic run in fifty ended in another state."}, "notes": ["A learned potential took the relaxation's first steps, and DFT finished it. No distortion of lower symmetry was looked for, except any that an order of spins or orbitals brings, so the crystal may be unstable against one.", "The hull is built from a list of measured and predicted phases of these elements, in the same method. Most of those were relaxed by a learned potential and then loosely by DFT, which in a few left the potential's cell as it was.", "In our tests the cohesive energies of 22 transition metals missed by 0.4 eV per atom on average, and a compound carries its elements' errors in proportion.", "The states at the Fermi level are averaged over about 0.1 eV.", "A label such as Ni1 counts that element's sites, in the structure's order.", "The formation energy is relative to fcc Ce, ferromagnetic fcc Ni and diamond Si.", "Our list of phases has no other structure of this formula, so none was compared.", "r²SCAN leaves the 4f electron of trivalent Ce at the Fermi level, which can make an insulator a metal. A partly filled 4f shell has several states in r²SCAN, and a calculation can end in one that is up to 0.1 eV per atom above the lowest.", "r²SCAN can give a metal moments that are too large, or that the real one lacks, and can choose the wrong order.", "The moment on Ce is the spin alone, without the orbital moment, which opposes the spin and is usually larger."], "caution": "Some of these results are doubtful; see the notes after them.", "values": {"formation_energy_eV_per_atom": -0.577, "energy_above_hull_meV_per_atom": 0, "cohesive_energy_eV_per_atom": 5.19, "band_gap_eV": 0.0, "states_at_fermi_level_per_eV_per_atom": 0.79, "unenhanced_sommerfeld_coefficient_mJ_per_K2_per_mol_of_atoms": 1.86, "density_g_per_cm3": 7.6, "volume_Å3_per_atom": 12.18, "magnetic_order": "antiferromagnetic", "kind_of_order_is_decided_in_this_method": false, "net_moment_μB_per_formula_unit": 0.0, "dimensions_of_bonding": 3, "is_polar": false, "nearest_neighbours_Å": {"Ni–Si": 2.28, "Ni–Ni": 2.36, "Ce–Ni": 3.13}, "neighbours": {"Ce": "16 Ni (8 at 3.13 and 8 at 3.28 Å) and 8 Si at 3.25 Å", "Ni1": "4 Si at 2.30 Å and 8 Ni (4 at 2.36 and 4 at 2.53 Å) [icosahedron]", "Ni2": "6 Ni at 2.36 to 2.50 Å, 4 Si (2 at 2.43 and 2 at 2.48 Å) and 2 Ce at 3.28 Å", "Ni3": "4 Si (1 at 2.28, 1 at 2.31 and 2 at 2.48 Å), 5 Ni (4 at 2.50 and 1 at 2.53 Å) and 2 Ce at 3.13 Å [2 more Ni at 2.87 to 3.01 Å]", "Si": "9 Ni at 2.28 to 2.48 Å, 1 Si at 2.64 Å and 2 Ce at 3.25 Å"}, "lowest_mixture_of_other_formulas": [{"formula": "CeNi5Si3", "space_group": "Cmcm", "share_of_atoms": 0.551, "formation_energy_eV_per_atom": -0.686, "structure_is_from": "our own calculations"}, {"formula": "Ni3Si", "space_group": "Pm-3m", "share_of_atoms": 0.327, "formation_energy_eV_per_atom": -0.437, "structure_is_from": "the Materials Project"}, {"formula": "CeNi9Si2", "space_group": "I4_1/amd", "share_of_atoms": 0.122, "formation_energy_eV_per_atom": -0.45, "structure_is_from": "the Materials Project"}], "energy_above_that_mixture_meV_per_atom": -1}, "measured": ["Measured at an unlisted temperature: a = 7.846 Å and c = 11.453 Å (Physical Review B 67, 224428, 2003; COD 1532886). The relaxed volume is 3.2% smaller. In the measured cell, the relaxed fractional coordinates put every atom within 0.02 Å of its measured place.", "Measurements find no magnetic order, down to 1.8 K, from the heat capacity, on a polycrystal (Sengupta and Sampathkumaran, arXiv:cond-mat/0601577, 2006).", "The measured Sommerfeld coefficient is 155 mJ/K² per mole of formula units, at a low temperature, from the specific heat (Michor et al., Physical Review B, 2003).", "Measured: Sommerfeld coefficient 11.1 mJ/(K² mol of atoms) (at a low temperature, from the specific heat).", "Measured: volume 12.59 Å³/atom (diffraction)."], "structure": {"cell": {"a": 7.768, "c": 11.304}, "sites": [["Ce", "4a", 0, 0, 0.25], ["Ni", "4d", 0, 0.5, 0], ["Ni", "16k", 0.0686, 0.2044, 0], ["Ni", "16l", 0.1304, 0.6304, 0.315], ["Si", "16l", 0.1709, 0.6709, 0.1169]], "relaxed_in": "r²SCAN", "before_relaxation": {"source": "a measured one from the Crystallography Open Database", "space_group": "I4/mcm", "cell": {"a": 7.846, "c": 11.453}, "sites": [["Ce", "4a", 0, 0, 0.25], ["Ni", "4d", 0, 0.5, 0], ["Ni", "16k", 0.0688, 0.2035, 0], ["Ni", "16l", 0.1301, 0.6301, 0.3156], ["Si", "16l", 0.1707, 0.6707, 0.1182]]}}, "notes_on_the_results": {"notes": ["The relaxed crystal is itself among the listed phases, one from the Materials Project, and the Materials Project or the COD lists a sample in its space group.", "The magnetic order is undecided, since the lowest states are too close to rank with confidence."]}, "run_times": {"relaxation_and_ground_state": ["The learned potential PET-OMat, first guess at the structure, which DFT may not use (28 atoms): 10 s on 4 vCPUs (AMD EPYC).", "r²SCAN single point (28 atoms, 3×3×3 k-mesh, spin-polarised): 1.9 min on 4 vCPUs (AMD EPYC).", "r²SCAN single point, 6 runs (spin-polarised): from 70 s (28 atoms, 128 k-points, light settings) to 3.1 min (28 atoms, 5×5×5 k-mesh, light settings) on 16 vCPUs (AMD EPYC), summing to 12 min.", "r²SCAN relaxation (28 atoms, 5×5×5 k-mesh, spin-polarised, 6 steps): 3.8 min on 16 vCPUs (AMD EPYC).", "r²SCAN single point (28 atoms, 5×5×5 k-mesh, light settings): 21 s on 4 vCPUs (AMD EPYC).", "r²SCAN single point, 9 runs (56 atoms, spin-polarised): from 53 s (64 k-points, light settings) to 4.9 min (150 k-points) on 16 vCPUs (AMD EPYC), summing to 21 min.", "r²SCAN relaxation (56 atoms, 72 k-points, spin-polarised, 4 steps): 2.2 min on 16 vCPUs (AMD EPYC).", "r²SCAN single point with band energies (56 atoms, 150 k-points, bands at 76 k-points, spin-polarised): 3.9 min on 16 vCPUs (AMD EPYC).", "Together these used 12 vCPU-hours."]}}